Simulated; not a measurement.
{"reaction": "[Cu(C₃H₄N₂)₂(H₂O)₄]²⁺ + e⁻ ⇌ [Cu(C₃H₄N₂)₂]⁺ + 4 H₂O", "what": "Reduction of Cu(II) with 2 × pyrazole, at a net charge of +2, to Cu(I), with no proton", "ligand": {"name": "pyrazole", "as_a_neutral_molecule": "C₃H₄N₂", "SMILES_without_its_movable_protons,_and_with_its_donors_numbered": "c1cc[n-:1][n:2]1"}, "about": "An equilibrium in water at 25 °C and infinite dilution, of the sort that decides what wet etches, cleans and polishes dissolve and keep in solution. A complex here has one central atom, and is given in its lowest form found, with whatever number of bound waters that has. Ions and ligands are crossed to fill series, so many of these species would really precipitate, polymerise or react further, or form too slowly to be seen, and none of that is considered.", "series": ["Reduction of M(II) with 2 × pyrazole, at a net charge of +2, to M(I), with no proton", "Reduction of Cu(II) with 2 × L, at a net charge of +2, to Cu(I), with no proton", "Reduction of Cu(II) with n × pyrazole, at a net charge of +2, to Cu(I), with no proton", "Reduction of Cu(II) with 2 × pyrazole, at a net charge of q, to Cu(I), with no proton"], "method": {"solvent": "There are two models of the water, both inside a continuum. The fuller one gives each solute 12 explicit outer waters, beyond any that are bound to its centre. The other has no outer waters. The continuum has no hydrogen bonds, and hydrates small or highly charged ions too weakly, so without outer waters a reaction that neutralises charge is often too favourable by many powers of ten.", "structures": "The learned potential OrbMol-v2, with a cheap continuum and corrections from DFT, searched the number of bound waters, the donors, the protons' places, the shape and the conformation. The lowest forms were then relaxed in B3LYP-D4 by PySCF, in C-PCM water with SMD's radii, with def2-SVP on H to F, def2-TZVP on heavier atoms (less the main groups' f functions), and diffuse functions on N, chalcogens and halogens. They were ranked by their free energy in ωB97M-V, the main method, less 8 kJ/mol for each bound water, which is our estimate of its gain from outer waters. The lowest was given outer waters, as were any close second and any likely form with one or two more bound waters, which may last only among outer ones. The lowest of those was then taken, by that method and the potential's vibrations, or by DFT's own where those were in doubt. It's used in every method. The model with no outer waters uses the form from which that cluster was begun, which needn't be its own lowest. Except under its clusters, a species is described below as it is with no outer waters.", "outer_waters": "The learned potential searched about 250 arrangements of the outer waters on that form, and B3LYP-D4 relaxed the whole of the likeliest cluster in which the solute keeps its protons and ligands. Its vibrations are from one-sided differences of DFT's forces, less the potential's estimate of their anharmonic error. A solute X has the chemical potential of X(H₂O)₁₂, less that of (H₂O)₁₂ at a twelfth of the liquid's concentration. One minimum so stands for the liquid's many arrangements. Bound waters may come off as it relaxes, which leaves more than 12 outer ones, and those further ones are subtracted at water's own chemical potential. The solute's conformation isn't searched again among the waters, so it may keep an inner hydrogen bond that they would really open. A free ligand, or an ion with only water's ligands, usually has the mean of two or three independent searches. Any CCSD(T) value with outer waters is ωB97M-V's, plus what CCSD(T) changes in the reaction without them, in which each proton is for this counted as H₃O⁺ less H₂O. There is none if a species has another form among the waters.", "free_energies": "All methods share the terms for nuclear motion: a rigid rotor with B3LYP-D4's unscaled harmonic vibrations, from differences of its forces, with Grimme's free-rotor entropy for modes under about 100 cm⁻¹. Small imaginary wavenumbers, which waters' nearly free turns often give, count as real. The terms include the spin's multiplicity and the symmetry number, which for a complex and its clusters is that of its donors on the nearest ideal polyhedron, halved if it's chiral and its ligand isn't. A linear complex has the whole molecule's, if that is larger. Other forms, conformers and orbital degeneracy aren't counted. Solutes are at 1 mol/L, and water is the pure liquid.", "energies": "Final energies are single points by PySCF, in the def2-TZVPD basis with density fitting, in SMD's continuum of water at 25 °C, with SMD18's radii for Br and I and at least 2 Å for each metal. Elements past Kr have def2's scalar-relativistic core potentials, and there is no other relativity, no spin–orbit coupling and no counterpoise correction. The second continuum is C-PCM, with 1.2 times the van der Waals radii (1.32 Å for H, and at least 2.4 Å for metals) and no surface tensions. The values in a vacuum are on the same structures. There most ions with two or more negative charges don't bind their last electrons, which only the basis holds in. Open shells are unrestricted. Several fillings of the centre's open shell were tried where its levels lie close.", "water": "With outer waters, a water molecule's chemical potential is the step from (H₂O)₁₂ to (H₂O)₁₃, by the means of about 16 searches of each. Without them, it's that of one molecule in the continuum, at 55.34 mol/L.", "protons": "With outer waters, the proton's chemical potential is calculated, as the step from (H₂O)₁₂ to H⁺(H₂O)₁₂. Without them it isn't calculated: its hydration free energy is −1112.5 kJ/mol, which Tissandier and colleagues derived from measurements (as given by Kelly, Cramer and Truhlar, J. Phys. Chem. B 111, 408).", "electrons": "The electron is at the standard hydrogen electrode, with H₂ gas at 1 bar calculated in the same method.", "properties": "Charges, spins and Wiberg's bond orders are of ωB97M-V's orbitals in SMD, in intrinsic atomic orbitals that are built on the free atoms' Hartree–Fock orbitals. The frontier levels are that calculation's too, where the lowest empty one is often a diffuse state, and the dipole is about the centre of mass.", "tests": "Of 464 species that were searched again with twice the starts, 13 came out over 14 kJ/mol lower with outer waters, which is 2.5 powers of ten in a constant, and 13 as much higher. The largest fall was 25 kJ/mol. Of 925 searches of outer waters on ions that had several, 1 ended over 25 kJ/mol above their middle one, or the lower of two. Such a stray is left out, but wouldn't be noticed in a complex with a ligand, which nearly always has only one. In 189 reactions with no outer waters, ωB97M-V/def2-QZVPPD was 2.9 kJ/mol from the main method on average (4.2% of their free energies' mean size). In 189 reactions with no outer waters, ωB97M-V by Psi4 was 0.9 kJ/mol from the main method on average (1.3% of their free energies' mean size).", "runs": "The runs below include those on rival forms, whose warnings needn't apply to the forms that are used."}, "results": [{"model": "with 12 outer waters", "equation": "[Cu(C₃H₄N₂)₂(H₂O)₄]²⁺ + e⁻ ⇌ [Cu(C₃H₄N₂)₂]⁺ + 4 H₂O", "known_error": "Against 76 potentials that were measured, or follow from measured constants, ωB97M-V's values with 12 outer waters were 0.20 V off on average (34% of their mean size), with a mean error of +0.12. The other methods' average misses were: PBE0-D3(BJ) 0.19, r²SCAN-D4 0.31, CCSD(T) 0.08 (on 12). Between like-charged cases that differ only in the ion or the ligand, the 104 changes were off by 35% of their measured mean size, and 96% of the 83 of 0.2 V or more had the right sign. Within one oxidation state, the 46 changes were off by 14% of their measured mean size, and 100% of the 35 of 0.2 V or more had the right sign. The check of ωB97M-V, whose marks were 0.3 V, 50% and 85%, was passed. For the 13 with this case's charges, the mean error was +0.08, with a standard deviation of 0.17. For the 12 with this ion, the mean error was −0.09, with a standard deviation of 0.09. Too few have this ligand to give an error for those.", "scatter": "Independent searches of one solute's outer waters scatter by about 6 kJ/mol, which here is a standard deviation of about 0.08 in the value.", "standard potential against the hydrogen electrode, in V": {"ωB97M-V": 0.15, "PBE0-D3(BJ)": 0.41, "r²SCAN-D4": 0.18}, "agreement": "The 3 methods agree in sign, and span 0.26, or 173% of ωB97M-V's value. They share the structures and the model of the water, whose errors aren't in that spread."}, {"model": "with no outer waters", "equation": "[Cu(C₃H₄N₂)₂(H₂O)₄]²⁺ + e⁻ ⇌ [Cu(C₃H₄N₂)₂]⁺ + 4 H₂O", "known_error": "Against 76 potentials that were measured, or follow from measured constants, ωB97M-V's values with no outer waters were 0.47 V off on average (83% of their mean size), with a mean error of +0.43. The other methods' average misses were: PBE0-D3(BJ) 0.36, r²SCAN-D4 0.27, LC-ωPBE-D3(BJ) 0.44, CCSD(T) 0.29 (on 12). Between like-charged cases that differ only in the ion or the ligand, the 104 changes were off by 29% of their measured mean size, and 99% of the 83 of 0.2 V or more had the right sign. Within one oxidation state, the 46 changes were off by 18% of their measured mean size, and 100% of the 35 of 0.2 V or more had the right sign. The check of ωB97M-V, whose marks were 0.3 V, 50% and 85%, was missed. For the 13 with this case's charges, the mean error was +0.54, with a standard deviation of 0.17. For the 12 with this ion, the mean error was +0.38, with a standard deviation of 0.18. Too few have this ligand to give an error for those.", "standard potential against the hydrogen electrode, in V": {"ωB97M-V": 0.91, "PBE0-D3(BJ)": 0.79, "r²SCAN-D4": 0.6, "LC-ωPBE-D3(BJ)": 1.02}, "agreement": "The 4 methods agree in sign, and span 0.42, or 46% of ωB97M-V's value. They share the structures and the model of the water, whose errors aren't in that spread.", "in_another_continuum": {"ωB97M-V in C-PCM": 0.9}}], "free_energy's_parts_kJ_per_mol, with H₂ as the reductant": {"ωB97M-V energy in a vacuum": 717.3, "ωB97M-V SMD solvation": 439.5, "the protons' cited hydration": -1112.5, "B3LYP-D4 nuclear motion, with spin and symmetry": -132.1, "total with no outer waters": -87.9, "ωB97M-V change to the model with outer waters": 73.5, "total with 12 outer waters": -14.4}, "species": [{"species": "[Cu(C₃H₄N₂)₂(H₂O)₄]²⁺", "spin": "doublet", "spins_tried": ["doublet"], "ωB97M-V_⟨S²⟩": 0.752, "coordination_number": 6, "shape": "octahedral", "opposite_each_other": ["H₂O and H₂O", "H₂O and ring N of C₃H₄N₂", "H₂O and ring N of C₃H₄N₂"], "bonds_to_the_centre": [{"donor": "ring N of C₃H₄N₂", "B3LYP-D4_lengths_Å": [1.989, 1.996], "ωB97M-V_bond_orders": [0.25, 0.25]}, {"donor": "H₂O", "B3LYP-D4_lengths_Å": [2.051, 2.064, 2.341, 2.45], "ωB97M-V_bond_orders": [0.16, 0.15, 0.06, 0.05]}], "ωB97M-V_charges_e": {"Cu": 1.41, "C₃H₄N₂, on average": 0.14, "H₂O, on average": 0.08}, "ωB97M-V_spin_on_the_centre": 0.76, "the_ligands'_movable_protons_are_on": {"ring N": 2}, "most_positive_proton": {"on": "O", "ωB97M-V_charge_e": 0.441, "B3LYP-D4_bond_length_Å": 0.972}, "ωB97M-V_levels_eV": {"highest filled": -9.93, "lowest empty": -0.798}, "ωB97M-V_dipole_D": 12.52, "ωB97M-V_SMD_solvation_energy_kJ_per_mol": -774.0, "B3LYP-D4_zero_point_energy_kJ_per_mol": 639.4, "symmetry_number": 2, "searched": {"relaxations by the learned potential": 440, "constitutions ranked by DFT": 21, "forms that DFT began to relax": 9}, "other_forms": [{"form": "[Cu(C₃H₄N₂)₂(H₂O)₃]²⁺", "spin": "doublet", "shape": "square pyramidal", "donors": {"ring N of C₃H₄N₂": 2, "H₂O": 3}, "the_ligands'_movable_protons_are_on": {"ring N": 2}, "free_energy_above_it_with_no_outer_waters_kJ_per_mol": {"ωB97M-V": 2.0, "PBE0-D3(BJ)": -0.9, "r²SCAN-D4": 1.2, "LC-ωPBE-D3(BJ)": -3.5}}], "B3LYP-D4_harmonic_wavenumbers_cm⁻¹": "34 44 47 53 62 70 84 87 105 110 119 125 150 170 187 189 192 197 204 211 214 217 226 268 273 312 337 358 391 478 498 608 615 618 643 644 661 696 735 780 781 894 896 922 924 937 937 957 960 1050 1057 1069 1073 1138 1142 1206 1210 1288 1292 1400 1401 1443 1444 1520 1520 1561 1564 1568 1573 1576 1584 3264 3265 3272 3275 3282 3283 3485 3565 3733 3738 3761 3765 3809 3814 3842 3846", "B3LYP-D4_atoms_Å": "Cu 0.000 0.000 0.000; C 3.249 1.977 1.552; C 2.305 2.875 2.043; C 1.063 2.352 1.640; N 1.250 1.216 0.957; N 2.575 1.004 0.910; H 4.335 1.959 1.616; H 2.490 3.781 2.613; H 0.058 2.733 1.804; C -0.149 1.396 -3.883; C 0.673 2.409 -3.400; C 0.858 2.109 -2.039; N 0.192 0.990 -1.723; N -0.410 0.573 -2.849; H -0.562 1.202 -4.871; H 1.081 3.250 -3.954; H 1.429 2.643 -1.284; O -1.160 -1.402 -0.975; O -1.961 1.163 0.534; O -0.258 -1.080 1.725; O 1.972 -1.351 -0.539; H -0.392 -2.032 1.579; H -2.481 1.418 -0.244; H -2.033 -1.534 -0.569; H 2.084 -2.235 -0.157; H -0.748 -2.282 -1.006; H 2.917 0.171 0.424; H 2.149 -1.461 -1.486; H -0.978 -0.274 -2.826; H -2.586 0.691 1.106; H 0.492 -1.012 2.339", "forms_compared_with_outer_waters": {"about": "Each is from its own search, and as DFT left it. Their free energies are by ωB97M-V and the learned potential's vibrations, and are unsure by about 10 kJ/mol. ", "forms": [{"form": "[Cu(C₃H₄N₂)₂(H₂O)₄]²⁺", "spin": "doublet", "shape": "octahedral", "donors": {"ring N of C₃H₄N₂": 2, "H₂O": 4}, "the_ligands'_movable_protons_are_on": {"ring N": 2}, "free_energy_kJ_per_mol": 0}, {"form": "[Cu(C₃H₄N₂)₂(H₂O)₃]²⁺", "spin": "doublet", "shape": "square pyramidal", "donors": {"ring N of C₃H₄N₂": 2, "H₂O": 3}, "the_ligands'_movable_protons_are_on": {"ring N": 2}, "free_energy_kJ_per_mol": 8}]}, "its_clusters_with_outer_waters": [{"hydrogen_bonds_given_to_the_outer_waters": 8, "hydrogen_bonds_taken_from_them": 1, "ωB97M-V_charge_on_them_e": 0.55, "B3LYP-D4_bonds_to_the_centre_Å": {"ring N of C₃H₄N₂": [2.004, 2.018], "H₂O": [2.024, 2.042, 2.365, 2.545]}, "ωB97M-V_chemical_potential_less_that_with_no_outer_waters_kJ_per_mol": -23.0}], "the_first_cluster's_B3LYP-D4_atoms_Å": "Cu 0.000 0.000 0.000; C 2.850 2.045 2.155; C 1.770 2.736 2.698; C 0.636 2.193 2.065; N 1.012 1.241 1.205; N 2.349 1.165 1.269; H 3.920 2.115 2.333; H 1.799 3.525 3.446; H -0.416 2.438 2.187; C 0.337 1.647 -3.785; C 1.008 2.678 -3.137; C 1.004 2.316 -1.777; N 0.373 1.147 -1.617; N -0.022 0.757 -2.839; H 0.090 1.483 -4.832; H 1.441 3.569 -3.585; H 1.420 2.839 -0.920; O -0.969 -1.277 -1.236; O -2.012 1.162 0.441; O -0.294 -1.302 1.546; O 2.313 -0.986 -0.399; H -0.104 -2.241 1.281; H -2.503 1.265 -0.408; H -1.872 -1.580 -0.924; H 2.576 -1.794 0.101; H -0.471 -2.098 -1.481; H 2.808 0.464 0.672; H 2.388 -1.234 -1.345; H -0.544 -0.117 -2.921; H -2.558 0.577 1.000; H 0.269 -1.113 2.353; O -5.066 -0.630 -2.117; H -5.959 -0.418 -1.801; H -5.200 -1.048 -2.983; O 2.460 -1.992 -2.979; H 3.338 -2.424 -3.111; H 2.284 -1.474 -3.779; O -2.971 -0.964 2.030; H -3.299 -1.128 2.926; H -2.006 -1.168 2.037; O -3.318 1.535 -1.956; H -2.696 1.499 -2.697; H -3.931 0.778 -2.097; O 3.004 -3.236 1.035; H 2.097 -3.615 1.036; H 3.551 -3.803 0.438; O 0.328 -3.815 0.766; H 0.329 -3.823 -0.221; H -0.204 -4.574 1.047; O 1.147 -0.858 3.740; H 1.169 0.087 3.957; H 2.091 -1.103 3.555; O 4.874 -3.288 -3.071; H 5.027 -3.856 -3.844; H 5.647 -2.701 -3.038; O 3.678 -1.623 3.106; H 3.506 -2.270 2.377; H 4.101 -2.139 3.809; O 0.445 -3.472 -1.945; H 0.032 -4.046 -2.606; H 1.206 -3.023 -2.395; O -3.362 -2.105 -0.448; H -3.411 -1.743 0.464; H -4.019 -1.602 -0.976; O 4.575 -4.695 -0.662; H 4.214 -5.567 -0.882; H 4.680 -4.238 -1.527"}, {"species": "[Cu(C₃H₄N₂)₂]⁺", "spin": "singlet", "coordination_number": 2, "shape": "linear", "bonds_to_the_centre": [{"donor": "ring N of C₃H₄N₂", "B3LYP-D4_lengths_Å": [1.89, 1.89], "ωB97M-V_bond_orders": [0.28, 0.28]}], "ωB97M-V_charges_e": {"Cu": 0.69, "C₃H₄N₂, on average": 0.15}, "the_ligands'_movable_protons_are_on": {"ring N": 2}, "most_positive_proton": {"on": "N", "ωB97M-V_charge_e": 0.379, "B3LYP-D4_bond_length_Å": 1.019}, "ωB97M-V_levels_eV": {"highest filled": -9.464, "lowest empty": 0.803}, "ωB97M-V_dipole_D": 3.97, "ωB97M-V_SMD_solvation_energy_kJ_per_mol": -211.4, "B3LYP-D4_zero_point_energy_kJ_per_mol": 384.8, "symmetry_number": 2, "searched": {"relaxations by the learned potential": 440, "constitutions ranked by DFT": 15, "forms that DFT began to relax": 11}, "other_forms": [{"form": "[Cu(C₃H₄N₂)₂(H₂O)]⁺", "spin": "singlet", "shape": "T-shaped", "donors": {"ring N of C₃H₄N₂": 2, "H₂O": 1}, "the_ligands'_movable_protons_are_on": {"ring N": 2}, "free_energy_above_it_with_no_outer_waters_kJ_per_mol": {"ωB97M-V": 9.3, "PBE0-D3(BJ)": 11.2, "r²SCAN-D4": 5.2, "LC-ωPBE-D3(BJ)": 11.8}}], "B3LYP-D4_harmonic_wavenumbers_cm⁻¹": "9i 39 41 114 157 198 210 243 366 572 576 625 626 676 680 780 782 892 894 920 920 937 938 965 966 1053 1054 1076 1078 1142 1144 1202 1203 1291 1293 1389 1392 1444 1444 1520 1521 1565 1566 3262 3262 3271 3271 3283 3284 3598 3600", "B3LYP-D4_atoms_Å": "Cu 0.000 0.000 0.000; C -0.171 2.123 3.444; C -1.213 2.766 2.785; C -1.293 2.136 1.532; N -0.362 1.173 1.436; N 0.307 1.183 2.607; H 0.260 2.262 4.433; H -1.829 3.579 3.160; H -1.970 2.326 0.701; C 1.451 -2.502 -2.835; C 0.136 -2.463 -3.286; C -0.530 -1.614 -2.388; N 0.324 -1.165 -1.453; N 1.520 -1.716 -1.744; H 2.332 -3.022 -3.206; H -0.282 -2.979 -4.146; H -1.573 -1.305 -2.367; H 1.072 0.530 2.771; H 2.335 -1.518 -1.166", "forms_compared_with_outer_waters": {"about": "Each is from its own search, and as DFT left it. Their free energies are by ωB97M-V and the learned potential's vibrations, and are unsure by about 10 kJ/mol. ", "forms": [{"form": "[Cu(C₃H₄N₂)₂]⁺", "spin": "singlet", "shape": "linear", "donors": {"ring N of C₃H₄N₂": 2}, "the_ligands'_movable_protons_are_on": {"ring N": 2}, "free_energy_kJ_per_mol": 0}, {"form": "[Cu(C₃H₄N₂)₂(H₂O)₂]⁺", "spin": "singlet", "shape": "seesaw", "donors": {"ring N of C₃H₄N₂": 2, "H₂O": 2}, "the_ligands'_movable_protons_are_on": {"ring N": 2}, "free_energy_kJ_per_mol": 3}, {"form": "[Cu(C₃H₄N₂)₂(H₂O)]⁺", "spin": "singlet", "shape": "trigonal planar", "donors": {"ring N of C₃H₄N₂": 2, "H₂O": 1}, "the_ligands'_movable_protons_are_on": {"ring N": 2}, "free_energy_kJ_per_mol": 7}]}, "its_clusters_with_outer_waters": [{"hydrogen_bonds_given_to_the_outer_waters": 2, "hydrogen_bonds_taken_from_them": 1, "ωB97M-V_charge_on_them_e": 0.13, "B3LYP-D4_bonds_to_the_centre_Å": {"ring N of C₃H₄N₂": [1.89, 1.894]}, "ωB97M-V_chemical_potential_less_that_with_no_outer_waters_kJ_per_mol": 7.3}], "the_first_cluster's_B3LYP-D4_atoms_Å": "Cu 0.000 0.000 0.000; C -0.064 1.634 3.696; C -0.612 2.721 3.016; C -0.617 2.334 1.668; N -0.102 1.096 1.541; N 0.219 0.688 2.786; H 0.146 1.475 4.751; H -0.961 3.658 3.440; H -0.960 2.876 0.789; C 0.488 -2.725 -2.944; C -0.323 -1.845 -3.656; C -0.592 -0.800 -2.757; N 0.016 -1.035 -1.582; N 0.662 -2.211 -1.715; H 0.951 -3.670 -3.225; H -0.670 -1.946 -4.681; H -1.190 0.098 -2.895; H 0.706 -0.224 2.927; H 1.253 -2.555 -0.933; O 3.772 -0.442 -0.511; H 3.504 0.409 -0.097; H 3.582 -0.361 -1.474; O 3.918 4.190 1.628; H 3.528 4.199 2.540; H 3.517 4.944 1.170; O 3.199 -0.366 -3.219; H 3.648 0.329 -3.725; H 2.257 -0.239 -3.413; O 2.307 -2.514 0.477; H 2.854 -1.755 0.147; H 2.962 -3.183 0.775; O 4.242 1.809 5.070; H 3.846 1.385 5.846; H 4.186 1.134 4.347; O 4.279 -4.009 1.745; H 4.687 -4.872 1.578; H 3.868 -4.063 2.645; O 2.855 3.977 4.132; H 1.932 3.702 4.013; H 3.311 3.181 4.508; O 2.984 1.746 0.958; H 2.017 1.808 0.992; H 3.321 2.668 1.116; O 2.998 -3.796 4.151; H 2.344 -4.486 4.339; H 2.471 -3.018 3.840; O 3.938 0.114 2.967; H 3.597 0.716 2.261; H 4.607 -0.454 2.511; O 1.800 -1.579 3.021; H 2.597 -0.991 3.087; H 1.860 -1.924 2.095; O 5.542 -1.518 1.395; H 5.178 -2.421 1.530; H 5.063 -1.183 0.607"}], "run_times": ["a search by a learned potential (OrbMol-v2, with a cheap continuum), with single points and forces by B3LYP-D4 in C-PCM water in PySCF, 4 runs (25 to 31 atoms): 318 to 804 s each on 16 vCPUs (AMD EPYC, Intel Xeon).", "relaxation of the likeliest forms by B3LYP-D4 in C-PCM water, in PySCF (31 atoms): 1,253 s on 16 vCPUs (AMD EPYC).", "a search by a learned potential (OrbMol-v2, with a cheap continuum), with single points by B3LYP-D4 in C-PCM water in PySCF (3 atoms): 18 s on 8 vCPUs (AMD EPYC).", "relaxation of the likeliest forms by B3LYP-D4 in C-PCM water, in PySCF (3 atoms): 17 s on 4 vCPUs (AMD EPYC).", "vibrations by B3LYP-D4 in C-PCM water, in PySCF, 2 runs (2 to 3 atoms): 5 to 7 s each on 4 vCPUs (AMD EPYC).", "def2-TZVPD single points in PySCF, in four functionals in SMD water, and in ωB97M-V also in C-PCM and a vacuum, 6 runs (2 to 22 atoms): 5 to 889 s each on 4 vCPUs (AMD EPYC, Intel Xeon).", "def2-TZVPD single points in PySCF, in four functionals in SMD water, and in ωB97M-V also in C-PCM and a vacuum, 4 runs (28 to 31 atoms): 953 to 1,200 s each on 8 vCPUs (AMD EPYC).", "vibrations by B3LYP-D4 in C-PCM water, in PySCF, 2 runs (28 to 31 atoms): 814 to 1,412 s each on 32 vCPUs (AMD EPYC).", "a search of outer waters by a learned potential (OrbMol-v2, with a cheap continuum), 5 runs (55 to 67 atoms): 1,007 to 1,643 s each on 32 vCPUs (AMD EPYC, Intel Xeon).", "relaxation with outer waters by B3LYP-D4 in C-PCM water, in PySCF, 2 runs (64 to 67 atoms): 1,992 to 2,037 s each on 32 vCPUs (AMD EPYC).", "def2-TZVPD single points in PySCF, in three functionals in SMD water, 5 runs (55 to 67 atoms): 775 to 2,643 s each on 32 vCPUs (AMD EPYC, Intel Xeon).", "vibrations with outer waters by B3LYP-D4 in C-PCM water, in PySCF, 8 runs (55 to 67 atoms): 2,459 to 4,335 s each on 32 vCPUs (AMD EPYC).", "relaxation of the likeliest forms by B3LYP-D4 in C-PCM water, in PySCF, 2 runs (22 to 25 atoms): 398 to 596 s each on 8 vCPUs (AMD EPYC).", "vibrations by B3LYP-D4 in C-PCM water, in PySCF, 2 runs (19 to 22 atoms): 267 to 455 s each on 16 vCPUs (AMD EPYC).", "a search for forms with more bound waters by a learned potential (OrbMol-v2, with a cheap continuum), with single points by B3LYP-D4 in C-PCM water in PySCF (25 atoms): 66 s on 8 vCPUs (Intel Xeon).", "relaxation with outer waters by B3LYP-D4 in C-PCM water, in PySCF, 3 runs (55 to 61 atoms): 1,244 to 1,465 s each on 16 vCPUs (AMD EPYC, Intel Xeon).", "relaxation by B3LYP-D4 in C-PCM water, in PySCF (2 atoms): 17 s on 4 vCPUs (AMD EPYC)."]}